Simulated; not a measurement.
{"formula": "HfMoCr", "space_group": "Imma", "property": "electric field gradients and quadrupole couplings", "method": {"name": "r²SCAN", "program": "dft", "known_error": "In our tests on 74 crystals, none a known magnet or with a U, 83 quadrupole couplings lay typically 10% from the measured ones, but small ones can be far off, and in four salts with nearly degenerate d orbitals Fe's Mössbauer splittings were mostly 1.6 to 3 times too large."}, "notes": ["The gradients are for atoms at rest. Vzz is the tensor's principal value of largest size. A coupling is the size of eQVzz/h, for the isotope's tabulated quadrupole moment Q (Stone, IAEA, INDC(NDS)-0833, 2021).", "Spin–orbit coupling is left out, which can move the gradients at and beside Hf. In our tests it moved some heavy elements' by next to nothing, and Bi's in Bi₂Se₃ by over half.", "The gradients are those of the magnetic state, whose order, uneven filling of the orbitals or slight distortion can give a site a gradient or an asymmetry that the structure's symmetry forbids. Where it makes a site's atoms differ, the largest is given. An NQR line leaves out the hyperfine field of that order, which would split it.", "The remaining notes are on the crystal's structure and ground state.", "r²SCAN puts the magnetic metals Cr, Fe and Co too low in energy beside many of their compounds, so one that has been made can seem unstable, most of all where that element is among its competing phases.", "r²SCAN can give a metal moments that are too large, or that the real one lacks, and can choose the wrong order."], "caution": "Some of these results are doubtful; see the notes after them.", "structure": {"cell": {"a": 5.165, "b": 5.176, "c": 7.488}, "sites": [["Hf", "4e", 0, 0.25, 0.6247], ["Mo", "4a", 0, 0, 0], ["Cr", "4c", 0.25, 0.25, 0.25]], "relaxed_in": "r²SCAN", "starting_structure": "a calculated one from the Alexandria database"}, "values": {"sites": {"Hf": {"Vzz_1e21_V_per_m2": -2.78, "asymmetry": 0.09, "isotope": "177Hf", "quadrupole_coupling_size_MHz": 227, "highest_NQR_line_MHz": 48.6}, "Mo": {"Vzz_1e21_V_per_m2": 5.02, "asymmetry": 0.54, "isotope": "95Mo", "quadrupole_coupling_size_MHz": 2.67, "highest_NQR_line_MHz": 0.762}, "Cr": {"Vzz_1e21_V_per_m2": 1.99, "asymmetry": 0.59, "Vzz_axis": "at 44° to its shortest bond (to Cr)", "isotope": "53Cr", "quadrupole_coupling_size_MHz": 7.2, "highest_NQR_line_MHz": 3.81}}}, "ground_state": {"method": "r²SCAN", "program": "dft", "energy_above_hull_meV_per_atom": 53, "magnetic_order": "antiferromagnetic"}, "notes_on_the_results": {"notes": ["By Löwdin's projections, Cr's d orbitals hold 5.10 electrons, and dxy + dx²−y² − (dxz + dyz)/2 − dz² is +0.07, with z along the axis of Vzz. These counts move charge from anions to cations, so they compare only between sites with like neighbours, and to about 0.03 electron. A positive imbalance makes Vzz more positive, but uneven p orbitals, which aren't counted, often outweigh it.", "At Hf and Mo, a coarser mesh of k-points may change the gradient by up to a quarter, or by 0.04 × 10²¹ V/m² where it is small."]}, "run_times": {"this_property": ["r²SCAN single point with electric field gradients, 2 runs (12 atoms, spin-polarised): 31 s (480 k-points) and 58 s (972 k-points) on 16 vCPUs (AMD EPYC).", "r²SCAN single point (12 atoms, 480 k-points, spin-polarised): 53 s on 16 vCPUs (AMD EPYC).", "Together these used 38 vCPU-minutes."]}}